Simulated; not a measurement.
{"formula": "In3Se", "space_group": "R-3m", "property": "Bader charges", "method": {"name": "r²SCAN+rVV10, with Bader's analysis of the density", "program": "our DFT code", "known_error": "In our tests on over 100 crystals, our DFT code's and VASP's mean charges of an element differed by 0.01 e in the median, and by about 0.3 e at most, in perchlorates, where our DFT code's match a calculation with all the electrons."}, "notes": ["Sites are numbered by element in the order of the structure's list, and are given only where an element's atoms differ by 0.05 e or more.", "A Bader charge is not an oxidation state: in a salt it's usually smaller, and in an alloy it also counts how the atoms share the space.", "Our own script averages the atoms' charges, and gives any maximum of the density on a bond between two like atoms of a non-metal or metalloid to those atoms.", "Electrons between the atoms, as in an electride, count as an atom's unless the density has a maximum there."], "structure": {"cell": {"a": 3.943, "c": 23.281}, "sites": [["In", "3a", 0, 0, 0], ["In", "6c", 0, 0, 0.2441], ["Se", "3b", 0, 0, 0.5]], "relaxed_in": "r²SCAN+rVV10", "starting_structure": "a calculated one from the Alexandria database"}, "values": {"mean_charges_e": {"In": 0.31, "Se": -0.92}, "charges_of_unlike_sites_e": {"In1": -0.02, "In2": 0.47}, "mean_basin_volumes_Å3": {"In": 25.4, "Se": 28.3}}, "ground_state": {"method": "r²SCAN+rVV10", "program": "our DFT code", "energy_above_hull_meV_per_atom": 50, "magnetic_order": "none"}, "run_times": {"this_property": ["Our DFT code, r²SCAN+rVV10 single point with Bader charges (4 atoms, 2,646 k-points): 24 s on 4 vCPUs (AMD EPYC)."]}}